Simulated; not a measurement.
{"formula": "Ba7Sb4O", "space_group": "C2/m", "property": "effective masses", "method": {"name": "r²SCAN+rVV10 without spin–orbit coupling or phonons, as the bare bands' conductivity masses, averaged over each edge's carriers at 300 K", "program": "The DFT code and BoltzTraP2 26.3.1", "known_error": "In our tests against HSE06 with spin–orbit coupling, r²SCAN's mean masses were 8% off for the electrons of 12 semiconductors and 13% off for the holes of nine, which were mostly too light."}, "notes": ["A carrier's mass is the harmonic mean over directions.", "The distance to the next band is the least at one k-point, among the states within 0.1 eV of the edge.", "Spin–orbit coupling on its heavy atoms can change the masses markedly.", "Coordinates of k are in the reciprocal axes of the conventional cell.", "The remaining notes are on the crystal's structure and ground state.", "The gap in r²SCAN+rVV10 is typically 20 to 30% too narrow, by our tests."], "values": {"electron_mass_mₑ": 1.1, "electron_masses_by_direction_mₑ": {"at 4° from a": 0.61, "along b": 1.7, "at 4° from the normal to the ab plane": 2.4}, "electron_density_of_states_mass_mₑ": 1.9, "effective_density_of_conduction_states_at_300_K_per_cm3": 6.8e+19, "conduction_bottom_at": "near k = (1, 0.2, 0)", "distance_to_the_next_conduction_band_eV": 0.3, "hole_mass_mₑ": 2.5, "hole_masses_by_direction_mₑ": {"at 3° from the normal to the bc plane": 1.9, "along b": 2.5, "at 3° from c": 3.7}, "hole_density_of_states_mass_mₑ": 4.9, "effective_density_of_valence_states_at_300_K_per_cm3": 2.7e+20, "valence_top_at": "near k = (0.2, 0.2, −0.2)", "distance_to_the_next_valence_band_eV": 0.08}, "structure": {"cell": {"a": 18.026, "b": 5.741, "c": 12.32, "beta": 127.79}, "sites": [["Ba", "2a", 0, 0, 0], ["Ba", "4i", 0.1411, 0, 0.5372], ["Ba", "4i", 0.2906, 0, 0.1388], ["Ba", "4i", 0.4304, 0, 0.7596], ["Sb", "4i", 0.0808, 0, 0.7863], ["Sb", "4i", 0.2219, 0, 0.3361], ["O", "2b", 0, 0.5, 0]], "relaxed_in": "r²SCAN+rVV10", "starting_structure": "a calculated one from the Alexandria database"}, "ground_state": {"method": "r²SCAN+rVV10", "program": "dft", "energy_above_hull_meV_per_atom": 106, "magnetic_order": "none"}, "run_times": {"this_property": ["r²SCAN+rVV10 single point with band energies, 5 runs (12 atoms, 24 k-points): from 10 s (bands at 36 k-points) to 41 s (bands at 320 k-points) on 16 vCPUs (AMD EPYC), summing to 2.2 min.", "r²SCAN+rVV10 single point with band energies (12 atoms, 24 k-points, bands at 2 k-points): 17 s on 4 vCPUs (AMD EPYC).", "BoltzTraP2, band interpolation and Boltzmann transport (12 atoms, 7 bands, 530 irreducible k-points): 4 s on 4 vCPUs (Intel Xeon).", "Together these used 37 vCPU-minutes."]}}